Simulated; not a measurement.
{"formula": "Ba8Ag2P", "space_group": "C2/m", "property": "relaxed structure and formation energy", "method": {"name": "r²SCAN", "program": "dft", "known_error": "On layered and molecular crystals in our tests, it missed measured formation enthalpies by 0.09 eV per atom on average, and without dispersion forces made volumes 4% too large. Its competing phases and elements may have used any of our builds. Put on one zero, their energies agreed within 0.13 meV per atom in nine of ten, but about one magnetic run in fifty ended in another state."}, "notes": ["The hull is built from a list of measured and predicted phases of these elements, in the same method. Most of those were relaxed by a learned potential and then loosely by DFT, which in a few left the potential's cell as it was.", "In our tests the cohesive energies of 22 transition metals missed by 0.4 eV per atom on average, and a compound carries its elements' errors in proportion.", "The states at the Fermi level are averaged over about 0.1 eV.", "A label such as Ba1 counts that element's sites, in the structure's order.", "The formation energy is relative to bcc Ba, fcc Ag and black P (measured enthalpies usually start from red P or else from white P, which lies higher).", "Our list of phases has no other structure of this formula, so none was compared.", "r²SCAN can give a metal moments that are too large, or that the real one lacks, and can choose the wrong order."], "values": {"formation_energy_eV_per_atom": -0.354, "energy_above_hull_meV_per_atom": 26, "cohesive_energy_eV_per_atom": 2.66, "band_gap_eV": 0.0, "states_at_fermi_level_per_eV_per_atom": 0.7, "unenhanced_sommerfeld_coefficient_mJ_per_K2_per_mol_of_atoms": 1.64, "density_g_per_cm3": 3.91, "volume_Å3_per_atom": 51.98, "magnetic_order": "antiferromagnetic", "kind_of_order_is_decided_in_this_method": true, "net_moment_μB_per_formula_unit": 0.0, "dimensions_of_bonding": 2, "is_polar": false, "nearest_neighbours_Å": {"Ba–P": 3.15, "Ba–Ag": 3.42}, "neighbours": {"Ba1": "2 Ag at 3.42 Å (81° apart) and 4 Ba (1 at 4.08, 1 at 4.33 and 2 at 4.46 Å)", "Ba2": "1 P at 3.20 Å, 2 Ag at 3.46 Å and 7 Ba at 4.37 to 4.52 Å", "Ba3": "2 Ag at 3.48 Å (80° apart) and 4 Ba (1 at 4.08, 1 at 4.37 and 2 at 4.46 Å)", "Ba4": "2 P at 3.15 Å (90° apart) and 1 Ag at 3.81 Å", "Ag": "7 Ba at 3.42 to 3.81 Å", "P": "6 Ba (4 at 3.15 and 2 at 3.20 Å) [PBa₆ octahedron]"}, "lowest_mixture_of_other_formulas": [{"formula": "Ba", "share_of_atoms": 0.394}, {"formula": "BaAg", "space_group": "Pnma", "share_of_atoms": 0.364, "formation_energy_eV_per_atom": -0.267, "structure_is_from": "the Materials Project"}, {"formula": "Ba5P3", "space_group": "P6_3/mcm", "share_of_atoms": 0.242, "formation_energy_eV_per_atom": -1.168, "structure_is_by_analogy": true}], "energy_above_that_mixture_meV_per_atom": 26}, "structure": {"cell": {"a": 21.832, "b": 4.458, "c": 11.767, "beta": 93.14}, "sites": [["Ba", "4i", 0.0976, 0, 0.5437], ["Ba", "4i", 0.1448, 0, 0.9681], ["Ba", "4i", 0.2709, 0, 0.6923], ["Ba", "4i", 0.4842, 0, 0.8115], ["Ag", "4i", 0.3468, 0, 0.2553], ["P", "2a", 0, 0, 0]], "relaxed_in": "r²SCAN", "before_relaxation": {"source": "a calculated one from the Alexandria database", "space_group": "C2/m", "cell": {"a": 21.943, "b": 4.553, "c": 11.225, "beta": 92.07}, "sites": [["Ba", "4i", 0.0989, 0, 0.5389], ["Ba", "4i", 0.1447, 0, 0.9746], ["Ba", "4i", 0.2739, 0, 0.6812], ["Ba", "4i", 0.4888, 0, 0.8034], ["Ag", "4i", 0.3416, 0, 0.2605], ["P", "2a", 0, 0, 0]]}}, "notes_on_the_results": {"notes": ["DFT reaches this structure both by itself and after a learned potential has taken the relaxation's first steps. No distortion of lower symmetry was looked for, except any that an order of spins or orbitals brings, so the crystal may be unstable against one.", "The strongest bonds, judged by their lengths, form layers, and the shortest contact between those is Ba–Ba at 4.67 Å."]}, "run_times": {"relaxation_and_ground_state": ["The learned potential PET-MAD, first guess at the structure, which DFT may not use (11 atoms): 18 s on 4 vCPUs (AMD EPYC).", "r²SCAN single point, 3 runs (11 atoms): from 20 s (81 k-points, light settings) to 74 s (25 k-points, spin-polarised) on 4 vCPUs (AMD EPYC), summing to 2.3 min.", "r²SCAN single point, 8 runs (spin-polarised, light settings): from 30 s (11 atoms, 81 k-points) to 1.9 min (22 atoms, 40 k-points) on 16 vCPUs (AMD EPYC), summing to 8.3 min.", "r²SCAN relaxation, 8 runs (11 atoms): from 17 s (150 k-points, 2 steps) to 2.9 min (80 k-points, spin-polarised, 6 steps) on 16 vCPUs (AMD EPYC), summing to 13 min.", "r²SCAN single point with band energies (11 atoms, 150 k-points, bands at 130 k-points, spin-polarised): 2.7 min on 16 vCPUs (AMD EPYC).", "Together these used 6.5 vCPU-hours."]}}